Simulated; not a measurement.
{"formula": "C10H10F6N2PPd", "space_group": "P-1", "property": "orbital make-up of the electronic states", "method": {"name": "r²SCAN+rVV10, with Löwdin's projections of the states", "program": "our DFT code", "known_error": "In our tests on 61 crystals, our DFT code and VASP agreed within 0.05 eV on a centre and 1 point on a share nine times in ten, but another choice of orbitals often changes a share by 10 to 60% of itself, and typically moves a centre by 0.1 eV, or by 0.3 for an early metal's d and 0.7 for a metal's p."}, "notes": ["Our DFT code projects the states on free atoms' orbitals, made orthogonal by Löwdin's method, and our own script averages over energy, so counts and shares are approximate.", "A shell's centre is the mean energy of the middle 80% of its filled states, over all its element's atoms, and its marks are the means around their 10% and 90% points. Its count includes its share of the bonds, so a formally empty shell has one too.", "Energies are from the valence-band top, and states are counted down to −12 eV. A shell may have gaps between its marks, so its centre is a mean and needn't be a level. Weight in a distant band can pull a mark far out, and the centre too.", "The shares of the highest filled and the lowest empty state are means over any states that are degenerate with them. Those within 0.3 eV can differ, since a flatter band nearby can outweigh that state.", "The rest of the states lies in shells that aren't named, such as most elements' outer s, or in no orbital, as between the atoms. Most metals' empty p shells aren't projected on, so their neighbours' counts and shares take in part of that weight."], "caution": "Some of these results are doubtful; see the notes after them.", "values": {"filled_shells": {"N 2p": {"electrons_per_atom": 3.6, "centre_eV": -5.61, "lower_mark_eV": -9.8, "upper_mark_eV": -2.3}, "H 1s": {"electrons_per_atom": 0.6, "centre_eV": -6.61, "lower_mark_eV": -10.3, "upper_mark_eV": -3.8}, "Pd 4d": {"electrons_per_atom": 8.9, "centre_eV": -1.92, "lower_mark_eV": -5.0, "upper_mark_eV": -0.7}, "C 2p": {"electrons_per_atom": 2.8, "centre_eV": -5.52, "lower_mark_eV": -9.4, "upper_mark_eV": -1.6}, "P 3p": {"electrons_per_atom": 0.8, "centre_eV": -8.58, "lower_mark_eV": -8.7, "upper_mark_eV": -8.2}, "F 2p": {"electrons_per_atom": 5.6, "centre_eV": -5.45, "lower_mark_eV": -8.8, "upper_mark_eV": -3.5}}, "shares_within_0.3_eV_of_the_valence_band_top_percent": {"C 2p": 64, "Pd 4d": 30, "N 2p": 2, "the rest": 4}, "shares_within_0.3_eV_of_the_conduction_band_bottom_percent": {"Pd 4d": 47, "C 2p": 38, "N 2p": 7, "the rest": 8}, "shares_of_the_highest_filled_state_percent": {"C 2p": 58, "Pd 4d": 32, "N 2p": 4, "the rest": 6}, "shares_of_the_lowest_empty_state_percent": {"Pd 4d": 48, "C 2p": 38, "N 2p": 6, "the rest": 8}}, "structure": {"cell": {"a": 7.653, "b": 8.9, "c": 9.695, "alpha": 104.08, "beta": 102.95, "gamma": 104.38}, "sites": [["N", "2i", 0.0353, 0.4008, 0.3255], ["N", "2i", 0.3995, 0.0259, 0.2637], ["H", "2i", 0.1205, 0.1385, 0.3573], ["H", "2i", 0.157, 0.8886, 0.5441], ["H", "2i", 0.2237, 0.6636, 0.2862], ["H", "2i", 0.1978, 0.3284, 0.6189], ["H", "2i", 0.2809, 0.9647, 0.1758], ["H", "2i", 0.3141, 0.5927, 0.9084], ["H", "2i", 0.3531, 0.8006, 0.9164], ["H", "2i", 0.4049, 0.667, 0.7745], ["H", "2i", 0.4073, 0.0864, 0.8094], ["H", "2i", 0.4718, 0.5613, 0.2135], ["Pd", "2i", 0.3233, 0.4613, 0.4289], ["C", "2i", 0.1181, 0.6338, 0.7483], ["C", "2i", 0.2656, 0.1965, 0.4287], ["C", "2i", 0.3028, 0.8957, 0.5863], ["C", "2i", 0.3089, 0.6754, 0.842], ["C", "2i", 0.3105, 0.3071, 0.5742], ["C", "2i", 0.3567, 0.6891, 0.3699], ["C", "2i", 0.4033, 0.8066, 0.5131], ["C", "2i", 0.4096, 0.141, 0.3896], ["C", "2i", 0.4287, 0.9976, 0.7226], ["C", "2i", 0.5007, 0.6346, 0.3278], ["P", "2i", 0.1327, 0.2509, 0.9493], ["F", "2i", 0.0394, 0.2807, 0.7946], ["F", "2i", 0.0763, 0.8057, 0.0293], ["F", "2i", 0.1017, 0.0641, 0.8564], ["F", "2i", 0.1614, 0.4371, 1.04], ["F", "2i", 0.2249, 0.2198, 0.1019], ["F", "2i", 0.3403, 0.3085, 0.9273]], "relaxed_in": "r²SCAN+rVV10", "starting_structure": "a measured one from the Crystallography Open Database"}, "ground_state": {"method": "r²SCAN+rVV10", "program": "our DFT code", "energy_above_hull_meV_per_atom": 195, "magnetic_order": "none"}, "notes_on_the_results": {"notes": ["What a shell has below the lowest energy that is counted, as in the 2s bands of N, O and F, is left out, so its count can be short. That limit may run through a band here, so the marks and centres of H 1s may depend on it.", "The remaining notes are on the crystal's structure and ground state.", "The crystal's relaxation moved far from the starting structure.", "Its volume ends 6% smaller than in the measured structure from which it began. The calculation leaves out thermal and zero-point expansion.", "In our tests on crystals of molecules, so narrow a gap in r²SCAN+rVV10 was typically 25 to 40% narrower than HSE06's."]}, "run_times": {"this_property": ["Our DFT code, r²SCAN+rVV10 single point with density of states (60 atoms, 36 k-points, 392-point k-mesh for the density of states): 4.0 min on 16 vCPUs (Intel Xeon)."]}}